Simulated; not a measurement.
{"formula": "K2NiVSe4", "space_group": "Fddd", "property": "electric field gradients and quadrupole couplings", "method": {"name": "r²SCAN+rVV10", "program": "our DFT code", "known_error": "In our tests on 74 crystals, none a known magnet or with a U, 83 quadrupole couplings lay typically 10% from the measured ones, but small ones can be far off, and in four salts with nearly degenerate d orbitals Fe's Mössbauer splittings were mostly 1.6 to 3 times too large."}, "notes": ["The gradients are for atoms at rest. Vzz is the tensor's principal value of largest size. A coupling is the size of eQVzz/h, for the isotope's tabulated quadrupole moment Q (Stone, IAEA, INDC(NDS)-0833, 2021).", "The gradient at Ni is less sure than the known error says. In our repeats of gradients over 0.3 × 10²¹ V/m² that passed our other checks, our DFT code's and VASP's sizes differed by over a quarter at 17 of 48 sites of Ni and 12 of 44 of Ir, against 4% of all others.", "The gradients are those of the magnetic state, whose order, uneven filling of the orbitals or slight distortion can give a site a gradient or an asymmetry that the structure's symmetry forbids. Where it makes a site's atoms differ, the largest is given. An NQR line leaves out the hyperfine field of that order, which would split it.", "The remaining notes are on the crystal's structure and ground state.", "r²SCAN's large moments can open a gap in a chalcogenide or pnictide of Fe, Co or Ni that is really a metal, as FeSe is, though a real gap may also be over twice as wide.", "r²SCAN+rVV10 can choose the wrong magnetic order, or give one to a crystal that really has none."], "caution": "Some of these results are doubtful; see the notes after them.", "values": {"sites": {"K": {"Vzz_1e21_V_per_m2": 0.87, "asymmetry": 1.0, "isotope": "39K", "quadrupole_coupling_size_MHz": 1.27, "highest_NQR_line_MHz": 0.733}, "Ni": {"Vzz_1e21_V_per_m2": -12.8, "asymmetry": 0.2, "isotope": "61Ni", "quadrupole_coupling_size_MHz": 50.3, "highest_NQR_line_MHz": 25.3}, "V": {"Vzz_1e21_V_per_m2": -3.02, "asymmetry": 0.21, "Vzz_axis": "along a", "isotope": "51V", "quadrupole_coupling_size_MHz": 3.8, "highest_NQR_line_MHz": 0.811}, "Se": {"Vzz_1e21_V_per_m2": 9.18, "asymmetry": 0.52}}}, "structure": {"origin_choice": 2, "cell": {"a": 5.508, "b": 13.255, "c": 23.218}, "sites": [["K", "16g", 0.125, 0.125, 0.3039], ["Ni", "8a", 0.125, 0.125, 0.125], ["V", "8b", 0.125, 0.125, 0.625], ["Se", "32h", 0.1195, 0.273, 0.8194]], "relaxed_in": "r²SCAN+rVV10", "starting_structure": "a calculated one from the Alexandria database"}, "ground_state": {"method": "r²SCAN+rVV10", "program": "our DFT code", "energy_above_hull_meV_per_atom": 5, "magnetic_order": "antiferromagnetic"}, "notes_on_the_results": {"notes": ["By Löwdin's projections, V's d orbitals hold 3.86 electrons, and dxy + dx²−y² − (dxz + dyz)/2 − dz² is −0.08, with z along the axis of Vzz. These counts move charge from anions to cations, so they compare only between sites with like neighbours, and to about 0.03 electron. A positive imbalance makes Vzz more positive, but uneven p orbitals, which aren't counted, often outweigh it.", "Where the asymmetry is near 1, Vzz's sign and axis say little."]}, "run_times": {"this_property": ["Our DFT code, r²SCAN+rVV10 single point with electric field gradients (16 atoms, 120 k-points, spin-polarised): 2.4 min on 16 vCPUs (Intel Xeon).", "Our DFT code, r²SCAN+rVV10 single point (16 atoms, 120 k-points, spin-polarised): 5.7 min on 16 vCPUs (Intel Xeon).", "Together these used 2.2 vCPU-hours."]}}